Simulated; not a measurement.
{"material": "amorphous Ni₇₅P₂₅", "nominal_atomic_percent": {"Ni": 75, "P": 25}, "how_its_cells_were_made": "The learned potential PET-MAD-S 1.6 cooled 6 melts of about 100 atoms (starting temperature 1500 to 1800 K) at 17 to 20 K/ps, with its pressure corrected to DFT's, to 45% of their starting temperature, and then to 300 K in a few ps. VASP, in r²SCAN at one k-point, with collinear spin from a ferromagnetic start, then relaxed each glass's atoms and volume at 0 K. So fast a quench leaves more disorder than a real glass has, and the composition may really crystallise or unmix.", "cell": "Number 2 of 6. One cell's values scatter about the glass's.", "atoms_in_the_cell": {"Ni": 77, "P": 26}, "structure": {"method": "A learned potential's quench, relaxed in r²SCAN by VASP.", "cubic_cell_side_angstrom": 10.375, "positions_angstrom": {"Ni": [[7.72, 9.78, 0.11], [1.49, 6.11, 4.53], [8.1, 7.86, 1.74], [1.59, 10.05, 6.43], [2.05, 9.47, 9.93], [8.39, 0.45, 4.11], [9.16, 7.59, 9.61], [1.06, 5.37, 2.03], [1.99, 1.54, 4.52], [2.28, 6.99, 0.22], [5.72, 7.7, 2.52], [9.71, 5.72, 5.82], [7.77, 1.29, 6.45], [0.32, 5.58, 10.02], [2.67, 8.19, 7.68], [8.13, 4.15, 3.37], [4.39, 3.2, 3.27], [8.47, 5.52, 1.02], [3.47, 7.47, 3.84], [6.44, 1.94, 0.18], [5.2, 5.51, 3.87], [3.95, 9.79, 5.71], [6.12, 6.54, 0.31], [6.08, 4.44, 1.74], [0.83, 3.72, 5.92], [10.36, 9.55, 8.52], [6.64, 2.15, 2.63], [6.82, 2.72, 8.04], [7.12, 4.28, 9.77], [0.38, 7.82, 6.63], [0.88, 3.07, 8.44], [9.2, 5.06, 8.16], [10.16, 3.16, 2.01], [1.98, 9.59, 3.93], [3.45, 4.04, 5.31], [2.52, 4.67, 9.36], [2.67, 2.05, 6.89], [9.84, 2.4, 4.37], [8.23, 7.39, 7.22], [9.11, 9.58, 6.14], [6.92, 5.01, 7.33], [4.21, 8.21, 9.66], [5.98, 0.69, 4.65], [6.22, 0.24, 8.69], [3.64, 8.79, 1.72], [9.87, 8.85, 3.69], [2.19, 1.8, 1.86], [10.19, 9.24, 0.9], [1.06, 5.79, 7.62], [5.89, 3.37, 5.42], [2.89, 2.1, 9.79], [4.56, 3.99, 7.63], [9.42, 3.37, 10.02], [0.57, 1.23, 10.35], [1.4, 7.83, 2.39], [7.33, 6.07, 5.03], [8.66, 1.14, 8.99], [4.08, 6.22, 1.7], [6.63, 8.22, 8.93], [5.28, 7.61, 5.63], [9.37, 6.38, 3.32], [4.0, 0.65, 3.08], [4.5, 0.29, 0.35], [8.75, 1.34, 1.08], [3.65, 0.13, 8.3], [7.26, 8.69, 4.26], [3.06, 4.02, 1.34], [5.16, 1.41, 6.79], [1.74, 3.58, 3.54], [10.31, 1.41, 6.85], [6.62, 9.48, 6.53], [3.23, 6.22, 6.35], [0.18, 0.68, 2.68], [8.42, 3.75, 5.99], [4.8, 3.78, 10.07], [5.05, 6.53, 8.04], [6.34, 10.15, 2.25]], "P": [[2.22, 8.05, 5.51], [3.08, 5.23, 3.3], [4.12, 5.93, 9.96], [5.02, 9.18, 3.9], [10.26, 4.52, 4.03], [7.94, 3.32, 1.26], [4.5, 2.22, 1.38], [8.19, 9.56, 8.17], [4.07, 1.86, 5.02], [8.55, 9.93, 2.2], [9.06, 2.92, 7.84], [1.52, 0.79, 8.4], [4.88, 1.96, 8.85], [5.79, 8.83, 0.6], [7.12, 6.1, 2.78], [2.43, 4.21, 7.25], [4.86, 8.77, 7.58], [7.58, 2.36, 4.57], [1.16, 3.47, 0.35], [7.53, 6.22, 9.02], [5.3, 5.45, 6.02], [0.94, 7.58, 8.94], [10.14, 7.01, 1.26], [8.95, 7.6, 5.19], [1.84, 10.0, 1.67], [0.18, 0.33, 4.88]]}}, "density": {"method": "The volume that VASP's r²SCAN gave after the learned potential's quench.", "known_error": "Against 31 measured amorphous metals it was 3% high on average, and its root-mean-square error in a change was 9%.", "g_per_cm3": 7.92}}